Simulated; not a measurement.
{"fragment": "SiI(CH3)3", "formula": "SiC3H9I", "face": "Mo(110)", "about": "Part of a network of reactions for the thermal atomic layer deposition of Mo on itself. The slab was cut from the crystal at rev-vdW-DF2's lattice (a = 3.149 Å), and is 6.7 Å thick, with its lowest 50% of atoms held. In rev-vdW-DF2's tests of this slab with Cl, CO and an adatom, a finer k-mesh than the energies' moved an energy of adsorption by up to 0.03 eV (1.5%), a wider cell (where the site was the same) by 0.02 eV (0.8%), and more held layers by 0.02 eV (0.9%), where the percentages are of those energies' mean size. ", "method": "Plane-wave PAW DFT. rev-vdW-DF2 made the structures and vibrations, from starts that learned potentials proposed, and r²SCAN+rVV10, optB88-vdW and RPBE are single points on those structures. optB88-vdW is close kin to rev-vdW-DF2, so their agreement shows little, and RPBE has no dispersion, so it binds large fragments too weakly. A star marks what is adsorbed. Each fragment is alone in its cell on a clean face, where a film that grows is crowded and rough. Energies are electronic, with no zero-point energy unless they say so. The slab is Mo64, with its lowest 32 atoms held, in a cell of 1.12 nm² by 27.5 Å, with a dipole correction. Its k-mesh is 2×2 shifted for structures and 3×3 for energies, which are extrapolated from a Gaussian smearing of 0.2 eV. Each energy had a search for lower electronic states. rev-vdW-DF2's also tested for a magnet, and the other methods have spin only where it found one. Free molecules and solids were relaxed in rev-vdW-DF2 too, in cells and meshes of their own, and each method has one cutoff for them and the slab. Atoms count as bonded within 1.22 times the sum of their covalent radii plus 0.1 Å, and hollows of different stacking aren't told apart. Wavenumbers are with the slab held still, so by the reduced mass the stretch of a bond to one of its atoms is too low, by up to about half where that atom is much the lighter.", "search": "The learned potential PET-MAD relaxed 112 starts, which were made by bringing the free molecule down onto the face, so a form that lies behind a barrier isn't among them. It then tried 96 changes to the lowest. Another learned potential relaxed 144 more starts. DFT relaxed 5 of the proposed structures.", "known_errors": ["Against 9 binding energies of H, O and small molecules on Ru, Rh and Ir, derived from measurements, the mean absolute error was 0.33 eV (29% of the mean size) in rev-vdW-DF2, 0.49 (43%) in r²SCAN+rVV10, 0.33 (29%) in optB88-vdW and 0.29 (25%) in RPBE. In rev-vdW-DF2, all of them were too strong. RPBE's error is mostly that of NH₃ and two alkanes, which it binds too weakly or not at all. In rev-vdW-DF2, 7 differences between them of over 0.2 eV (0.61 on average) were 25% off, and 100% had the right sign. So rev-vdW-DF2 missed our pass mark (0.2 eV and 25%, with differences under 50% off and 85% right in sign). Trends between faces are barely tested. No measured case had a halogen, a precursor or a large ligand, or was on Mo or a compound.", "A random 75 early fragments were searched again, about three times as hard and from another seed. In rev-vdW-DF2 that found a state over 0.1 eV lower (3% of a mean formation energy) in 6 of them, by at most 0.8 eV. The larger ones among them had had about 50 to 65 starts on PET-MAD, where later ones have 112."], "adsorption_energy_eV": {"reaction": "SiI(CH3)3(g) → SiI(CH3)3*", "rev-vdW-DF2": -1.13, "r²SCAN+rVV10": -1.25, "optB88-vdW": -1.17, "RPBE": -0.12, "range": "1.13 eV, 123% of their mean size (0.12 eV without RPBE)", "signs": "agree"}, "formation_energy_eV": {"reaction": "3 CH4(g) + SiH4(g) + HI(g) → SiI(CH3)3* + 4 H2(g)", "rev-vdW-DF2": -1.34, "r²SCAN+rVV10": -1.46, "optB88-vdW": -1.4, "RPBE": 0.08, "range": "1.54 eV, 144% of their mean size (0.12 eV without RPBE)", "signs": "differ, but only by RPBE's"}, "desorption": {"about": "Whole, by detailed balance with an ideal gas, assuming that every collision sticks with no barrier, on 15 sites a nm². It may react sooner. The adsorbate's atoms vibrate harmonically on a rigid slab, with imaginary modes and those under 50 cm⁻¹ raised to that, which understates the entropy of what is loosely bound.", "°C": [200, 300, 400], "rev-vdW-DF2_zero_point_change_on_adsorbing_eV": -0.01, "free_energy_of_adsorption_at_10_Pa_eV": {"rev-vdW-DF2": [0.09, 0.33, 0.57], "r²SCAN+rVV10": [-0.04, 0.21, 0.45], "optB88-vdW": [0.05, 0.29, 0.53]}, "log10_rate_constant_per_s": {"rev-vdW-DF2": [4.7, 6.6, 7.9], "r²SCAN+rVV10": [3.4, 5.5, 7.0], "optB88-vdW": [4.3, 6.3, 7.7], "range": [1.3, 1.1, 0.9]}, "unbound_at_this_structure_or_too_weakly_bound_for_a_rate_in": ["RPBE"]}, "in_rev-vdW-DF2": {"bonded": "I to 2 Mo", "bonds_to_the_slab_Å": {"I14–Mo(s)": [2.89, 2.89]}, "own_bonds_Å": {"C1–Si5": 1.87, "Si5–C6": 1.86, "Si5–C10": 1.86, "Si5–I14": 2.63}, "bader_charge_e": -0.01, "bader_charges_e": {"C1": -0.72, "Si5": 2.48, "C6": -0.76, "C10": -0.77, "I14": -0.45}, "work_function_eV": {"clean": 4.84, "with_it": 3.51}, "d_band_centre_of_the_bonded_atoms_when_clean_eV": -0.21, "largest_move_of_a_slab_atom_Å": 0.09, "wavenumbers_cm-1": "30 31 47 59 63 84 135 138 141 152 155 167 204 210 264 597 672 676 681 738 740 813 844 849 1232 1239 1247 1378 1382 1388 1391 1406 1412 2893 2897 2936 2966 2968 3009 3014 3018 3031", "structure_Å": "C1 0.00 0.00 5.84; H2 0.94 -0.56 5.97; H3 -0.05 0.76 6.64; H4 -0.84 -0.70 5.98; Si5 -0.07 0.85 4.17; C6 -1.71 1.68 3.86; H7 -1.87 2.47 4.61; H8 -2.55 0.97 3.92; H9 -1.73 2.15 2.86; C10 1.41 1.92 3.84; H11 1.40 2.33 2.81; H12 1.40 2.78 4.53; H13 2.35 1.37 3.97; I14 0.10 -1.22 2.55; Mo(s) -1.30 -0.84 0.05; Mo(s) 1.52 -0.92 0.05"}, "run_times": ["a search for a fragment's poses with the learned potential PET-MAD (78 atoms): 340 s on 16 vCPUs (Intel Xeon).", "relaxations with a learned potential, and not DFT (78 atoms): 9 s on one shared H100.", "rev-vdW-DF2 relaxation of a slab, 6 runs (64 to 78 atoms): 29 to 697 s each on 16 vCPUs (AMD EPYC, Intel Xeon).", "rev-vdW-DF2 single point on a slab, with a search for lower electronic states, 3 runs (64 to 78 atoms): 26 to 745 s each on 16 vCPUs (AMD EPYC, Intel Xeon).", "r²SCAN+rVV10 single point on a slab, with a search for lower electronic states, 2 runs (64 to 78 atoms): 130 to 263 s each on 16 vCPUs (AMD EPYC, Intel Xeon).", "optB88-vdW single point on a slab, with a search for lower electronic states, 2 runs (64 to 78 atoms): 56 to 62 s each on 16 vCPUs (AMD EPYC).", "RPBE single point on a slab, with a search for lower electronic states, 2 runs (64 to 78 atoms): 35 to 48 s each on 16 vCPUs (AMD EPYC).", "rev-vdW-DF2 force constants of an adsorbate by finite differences in the DFT code, 3 runs (78 atoms): 837 to 1,770 s each on 16 vCPUs (Intel Xeon)."]}